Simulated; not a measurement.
{"formula": "SrPu(PO4)2", "space_group": "C2/m", "property": "orbital make-up of the electronic states", "method": {"name": "r²SCAN+U (U = 1 eV on Pu), with Löwdin's projections of the states", "program": "dft", "known_error": "We haven't tested it with a U on an f shell, and without a U another choice of orbitals often changes a share by 10 to 60% of itself, and typically moves a centre by 0.1 eV, or by 0.3 for an early metal's d and 0.7 for a metal's p."}, "notes": ["The DFT code projects the states on free atoms' orbitals, made orthogonal by Löwdin's method, and our own script averages over energy, so counts and shares are approximate.", "A shell's centre is the mean energy of the middle 80% of its filled states, over all its element's atoms, and its marks are the means around their 10% and 90% points. Its count includes its share of the bonds, so a formally empty shell has one too.", "What a shell has below the lowest energy that is counted, as in the 2s bands of N, O and F, is left out, so its count can be short.", "Energies are from the valence-band top, and states are counted down to −12 eV. A shell may have gaps between its marks, so its centre is a mean and needn't be a level. Weight in a distant band can pull a mark far out, and the centre too.", "The U lowers the filled states of the shell that it acts on and raises the empty ones, so these figures depend on its size.", "In reality the 5f states of Pu are much changed by spin–orbit coupling and by correlation, which are left out, so their figures are only a rough guide.", "The shares of the highest filled and the lowest empty state are means over any states that are degenerate with them. Those within 0.3 eV can differ, since a flatter band nearby can outweigh that state.", "The rest of the states lies in shells that aren't named, such as most elements' outer s, or in no orbital, as between the atoms. Most metals' empty p shells aren't projected on, so their neighbours' counts and shares take in part of that weight.", "The empty d shell of Sr is projected on for the shares, and not for the counts.", "The d shells of Sr and Pu are wide enough to take in part of the neighbours' states, so their weight in the filled states can be too high.", "The remaining notes are on the crystal's structure and ground state.", "r²SCAN+U can choose the wrong magnetic order, or give one to a crystal that really has none."], "caution": "The crystal's structure or ground state is in some doubt; see the notes after the results.", "values": {"filled_shells": {"Pu 6d": {"electrons_per_atom": 1.3, "centre_eV": -4.09, "lower_mark_eV": -7.0, "upper_mark_eV": -1.6}, "Pu 5f": {"electrons_per_atom": 4.7, "centre_eV": -1.49, "lower_mark_eV": -3.4, "upper_mark_eV": -0.4}, "P 3p": {"electrons_per_atom": 1.0, "centre_eV": -4.95, "lower_mark_eV": -5.9, "upper_mark_eV": -2.7}, "O 2p": {"electrons_per_atom": 5.0, "centre_eV": -2.7, "lower_mark_eV": -5.8, "upper_mark_eV": -0.6}}, "shares_within_0.3_eV_of_the_valence_band_top_percent": {"O 2p": 76, "Pu 5f": 21, "the rest": 2}, "shares_within_0.3_eV_of_the_conduction_band_bottom_percent": {"Pu 5f": 96, "O 2p": 3, "the rest": 1}, "shares_of_the_highest_filled_state_percent": {"O 2p": 90, "Pu 5f": 9, "the rest": 1}, "shares_of_the_lowest_empty_state_percent": {"Pu 5f": 97, "O 2p": 2, "the rest": 1}, "other_spins_edge_below_the_valence_band_top_eV": 0.17, "other_spins_edge_above_the_conduction_band_bottom_eV": 0.94, "top_and_bottom_have_opposite_spins": false}, "structure": {"cell": {"a": 8.016, "b": 5.338, "c": 7.984, "beta": 91.77}, "sites": [["Sr", "2a", 0, 0, 0], ["Pu", "2c", 0, 0, 0.5], ["P", "4i", 0.3823, 0, 0.739], ["O", "4i", 0.2672, 0, 0.5791], ["O", "4i", 0.2992, 0, 0.9052], ["O", "8j", 0.008, 0.2613, 0.2758]], "relaxed_in": "r²SCAN+U (U = 1 eV on Pu)", "starting_structure": "a calculated one from the Open Quantum Materials Database"}, "ground_state": {"method": "r²SCAN+U", "program": "dft", "energy_above_hull_meV_per_atom": 11, "magnetic_order": "ferromagnetic", "kind_of_order_is_decided_in_this_method": false}, "notes_on_the_results": {"notes": ["The remaining notes are on the crystal's structure and ground state.", "The ground state's moments on plutonium are the spins alone, without the orbital moments that spin–orbit coupling brings. The real moments on plutonium, and their order, may be quite different, or they may vanish.", "The magnetic order is undecided, since the lowest states are too close to rank with confidence.", "The electrons with a U may settle in several states, and this is the lowest that a search found in this cell."]}, "run_times": {"this_property": ["r²SCAN+U single point with density of states, 2 runs (12 atoms, 144 k-points, 1,183-point k-mesh for the density of states, spin-polarised): 35 to 38 s each on 16 vCPUs (AMD EPYC).", "Of these, the runs added for the analysis of the shells (methods run: r²SCAN+U) used 9.3 vCPU-minutes.", "Of these, the runs added for the analysis of the band edges (methods run: r²SCAN+U) used 10 vCPU-minutes.", "A calculation may also rest on runs that weren't added for it."]}}